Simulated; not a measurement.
{"molecule": "GeBrI", "what": "The cross section and rate for the ionisation of bromoiodogermylene by electrons, with its polarisability, in the gas", "formula": "BrGeI", "about": "Each species is calculated as one molecule in vacuum, in its lowest form found. Molecules are chosen to fill series, and some have never been made.", "series": ["The ions of MBrI, in the gas", "The ions of GeIX, in the gas", "The ions of GeBrX, in the gas", "The ions of GeBrₙI, in the gas", "The ions of GeBr₂₋ₙIₙ, in the gas", "The ions of GeBrIₙ, in the gas"], "method": {"structure": "The lowest form found of the neutral, a singlet, from starts that the learned potential OrbMol-v2 proposed. It was relaxed in ωB97X-D3(BJ), in PySCF.", "cross_section": "The binary-encounter-Bethe (BEB) model of Kim and Rudd (Phys. Rev. A 50, 3954), a formula with no fitted constant, on the binding and kinetic energies of Hartree–Fock orbitals from PySCF 2.15.1. Those are in def2-TZVP. The level with the largest share (93%) of the orbital that ωB97X-D3(BJ)'s ion lacks is moved to ωB97M-V's vertical ionisation energy, as is any that lies above that, and the others keep Hartree–Fock's energies, which are often too deep. The rates depend strongly on those levels, so they're rougher than the peak. It's the total over all the ions that a collision gives, but leaves out excitation followed by autoionisation. Orbitals of like energies are listed together. Atoms beyond Ne have that basis uncontracted, and SBKJC core potentials, after Huo and Kim (Chem. Phys. Lett. 319, 576). Ionisation from those cores is left out.", "on_G₀W₀'s_levels": "The same sum, on ωB97X-D3(BJ)'s orbitals in that basis, with their binding energies from PySCF's G₀W₀ (density-fitted, by analytic continuation), and with no level moved. Each estimates a band of the photoelectron spectrum, without spin–orbit coupling, though beyond about 20 eV a real band often breaks up into satellites. Levels that DFT puts deeper than 40 eV only keep DFT's energies, and are marked so. A level's make-up is Löwdin's, in the free atoms' orbitals.", "dipole_and_polarisability": "ωB97M-V without its VV10 term, in PySCF, with all electrons in x2c-TZVPPall and diffuse functions. The polarisability is the electronic part alone, from the dipole in small static fields."}, "checks_against_measurements": ["On 13 measured peak cross sections of main-group molecules (etchants, CO2 and halides of Si, Ga, Ge and Sn), BEB on Hartree–Fock's levels is off by a mean of 1.54 Å² (20.6%), and it misses the limits that were set beforehand (20% in values, 50% in their differences, and 85% of those with the right sign). Its mean signed error is -9.8%, and its largest is 3.71 Å². Its differences between related molecules are 38% off, and 10 of the 11 that are clearly not zero have the right sign. On those 13, BEB on G₀W₀'s levels is off by 22.7%, and misses the limits too. On 7 more (alcohols, oxides of nitrogen and C2H2), which are too few to judge, the two are off by 12.5% and 20.6%, or 16.1% and 19.5% with a rough value for SiMe4.", "The rates, and the cross sections away from the peak, aren't checked.", "On 240 measured photoelectron bands up to 20 eV, of 50 small closed-shell molecules with no metal (matched in order), G₀W₀ is off by a mean of 0.24 eV (1.6%) and at most 1.0 eV, which passes the limit of 3% that was set beforehand. On 58 measured first bands of closed shells, many with heavy atoms, G₀W₀ is off by a mean of 0.15 eV (1.3%) and at most 0.5 eV, which passes the limit of 3% that was set beforehand. Radicals' aren't checked.", "On 16 measured polarisabilities (of hydrides, halides, three metallocenes and OsO4), ωB97M-V is off by a mean of 0.31 Å³ (3.6%), which passes the limit of 6% that was set beforehand, as do its trends. It had no case like this one, so this counts as unchecked."], "vertical_ionisation_energy_eV": {"ωB97M-V": 9.36, "PBE0-D3(BJ)": 9.25, "r²SCAN-D4": 9.21, "B2GP-PLYP-D3(BJ)": 9.3, "CCSD(T)": 9.37}, "Hartree–Fock_orbitals_[binding_eV,kinetic_eV,electrons]": [[9.6, 14.6, 2, "moved to the ionisation energy"], [10.2, 15.3, 2], [10.5, 13.2, 2], [11.9, 15.8, 2], [12.2, 14.8, 2], [12.7, 15.4, 2], [17.8, 11.3, 2], [24.6, 9.8, 2], [28.2, 12.4, 2]], "BEB_cross_section_Å²": {"10 eV": 0.148, "12 eV": 1.26, "15 eV": 3.82, "20 eV": 7.2, "30 eV": 10.9, "50 eV": 12.9, "70 eV": 12.7, "100 eV": 11.6, "200 eV": 8.36, "500 eV": 4.57, "1000 eV": 2.68}, "its_peak": {"eV": 55, "Å²": 13.0}, "BEB_rate_coefficient_for_Maxwellian_electrons_m³_per_s": {"kT = 2 eV": {"value": 6.4e-16, "with_the_methods'_highest_and_lowest_ionisation_energies": [6.4e-16, 6.7e-16]}, "kT = 3 eV": {"value": 4.7e-15, "with_the_methods'_highest_and_lowest_ionisation_energies": [4.7e-15, 4.8e-15]}, "kT = 5 eV": {"value": 2.7e-14, "with_the_methods'_highest_and_lowest_ionisation_energies": [2.7e-14, 2.7e-14]}, "kT = 10 eV": {"value": 1.2e-13, "with_the_methods'_highest_and_lowest_ionisation_energies": [1.2e-13, 1.2e-13]}}, "on_G₀W₀'s_levels": {"G₀W₀_levels_[binding_eV,kinetic_eV,electrons,make-up]": [[9.5, 15.1, 2, "44% I 5p, 20% Br 4p"], [9.8, 15.9, 2, "63% I 5p, 33% Br 4p"], [10.1, 13.8, 2, "80% I 5p"], [11.3, 15.4, 2, "75% Br 4p"], [11.5, 14.4, 2, "59% Br 4p"], [12.1, 15.4, 2, "44% Br 4p, 31% I 5p"], [16.5, 11.4, 2, "55% Ge 4s"], [21.3, 10.1, 2, "81% I 5s"], [24.2, 12.5, 2, "83% Br 4s"]], "BEB_cross_section_Å²": {"10 eV": 0.139, "12 eV": 1.53, "15 eV": 4.35, "20 eV": 7.94, "30 eV": 11.9, "50 eV": 14.0, "70 eV": 13.7, "100 eV": 12.4, "200 eV": 8.91, "500 eV": 4.84, "1000 eV": 2.84}, "its_peak": {"eV": 54, "Å²": 14.0}, "BEB_rate_coefficient_for_Maxwellian_electrons_m³_per_s": {"kT = 2 eV": 7.4e-16, "kT = 3 eV": 5.3e-15, "kT = 5 eV": 3e-14, "kT = 10 eV": 1.3e-13}, "agreement": "Its first level, at 9.53 eV, is within 1% of ωB97M-V's vertical ionisation energy without its spin–orbit shift. Its peak is 8% above that on Hartree–Fock's levels, and its rate at kT = 3 eV is 14% above theirs."}, "in_ωB97M-V": {"dipole_moment_D": 1.84, "mean_polarisability_Å³": 13.7}, "atoms_in_ωB97X-D3(BJ)_Å": "Ge 0.000 0.000 0.000; Br 1.914 -1.302 0.211; I -0.242 0.810 2.368", "run_times": ["ωB97X-D3(BJ) relaxations of a neutral species, with its vibrations, and its single points in four functionals and with spin–orbit coupling, and its ions at that structure, its Hartree–Fock orbitals and its dipole in small fields, in PySCF (3 atoms): 449 s on 4 vCPUs (AMD EPYC).", "ωB97X-D3(BJ) single points of a neutral and its cation, with the neutral's Hartree–Fock orbitals and G0W0 levels, in PySCF (3 atoms): 65 s on 4 vCPUs (Intel Xeon)."]}